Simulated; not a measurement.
{"formula": "NiNb2O6", "space_group": "P1", "property": "magnetic ordering temperature, exchange couplings and magnons", "method": {"name": "r²SCAN+U (U = 2.4 eV on Ni) fit to collinear orders' energies, with a classical Monte Carlo", "program": "The DFT code and UppASD 6.0.2", "known_error": "On oxides and fluorides with a U it was mostly too low, and came within a quarter of the measured ordering temperature for 7 of 9 in our first test but only 1 of 11 in a second, where it gave 0.1 to 2 times the measured one, and it was far too high for a ferromagnetic iodide."}, "notes": ["The couplings are from the energies of collinear orders, with the relaxed crystal held. 28 runs were made, in cells of up to 36 atoms. The k-meshes have 24 to 48 points.", "The Curie–Weiss temperature is much rougher than an ordering temperature, and can have the wrong sign where couplings compete.", "A coupling's neighbours are the number of such pairs that an atom of its first site has, on average.", "With the same couplings, quantum spins S would have mean-field and Curie–Weiss temperatures (S + 1)/S times as large as these classical ones.", "With a U the couplings and magnons may still be too strong. Classical spins order too low, which can hide that in the temperature.", "An element's sites are numbered as they come in the structure.", "The remaining notes are on the crystal's structure and ground state.", "In our tests on oxides of divalent Mn or Ni, the gap in r²SCAN with a U was mostly too narrow, by up to 1.8 eV.", "r²SCAN+U can choose the wrong magnetic order, or give one to a crystal that really has none."], "values": {"curie_temperature_K": 17, "mean_field_temperature_K": 34, "curie_weiss_temperature_K": -27, "model_keeps_the_order": true, "magnon_bandwidth_meV": 11, "mean_spins_with_what_they_induce_μB": {"Ni1": 2.0, "Ni2": 2.0}, "chief_couplings": [{"pair": "Ni1–Ni2", "distance_Å": 2.97, "neighbours": 1, "spins": "opposed", "J_meV": -2.65}, {"pair": "Ni1–Ni2", "distance_Å": 4.73, "neighbours": 1, "spins": "opposed", "J_meV": 0.07}, {"pair": "Ni1–Ni2", "distance_Å": 4.73, "neighbours": 1, "spins": "opposed", "J_meV": 0.05}, {"pair": "Ni1–Ni2", "distance_Å": 5.67, "neighbours": 1, "spins": "opposed", "J_meV": -0.01}, {"pair": "Ni1–Ni2", "distance_Å": 6.3, "neighbours": 1, "spins": "opposed", "J_meV": -0.08}, {"pair": "Ni1–Ni2", "distance_Å": 6.66, "neighbours": 1, "spins": "opposed", "J_meV": -1.47}, {"pair": "Ni1–Ni2", "distance_Å": 7.22, "neighbours": 1, "spins": "opposed", "J_meV": -3.79}, {"pair": "Ni1–Ni1", "distance_Å": 5.61, "neighbours": 2, "spins": "parallel", "J_meV": 0.1}, {"pair": "Ni1–Ni1", "distance_Å": 5.61, "neighbours": 2, "spins": "parallel", "J_meV": 0.05}, {"pair": "Ni1–Ni1", "distance_Å": 6.59, "neighbours": 2, "spins": "parallel", "J_meV": 0.67}, {"pair": "Ni1–Ni1", "distance_Å": 7.39, "neighbours": 2, "spins": "parallel", "J_meV": -0.08}, {"pair": "Ni2–Ni2", "distance_Å": 5.61, "neighbours": 2, "spins": "parallel", "J_meV": 0.12}, {"pair": "Ni2–Ni2", "distance_Å": 5.61, "neighbours": 2, "spins": "parallel", "J_meV": 0.07}, {"pair": "Ni2–Ni2", "distance_Å": 6.59, "neighbours": 2, "spins": "parallel", "J_meV": 0.27}, {"pair": "Ni2–Ni2", "distance_Å": 7.39, "neighbours": 2, "spins": "parallel", "J_meV": -0.18}]}, "structure": {"cell": {"a": 5.612, "b": 5.613, "c": 7.392, "alpha": 71.95, "beta": 72, "gamma": 71.85}, "sites": [["Ni", "1a", 0, 0, 0], ["Ni", "1a", 0.3181, 0.3188, 0.676], ["Nb", "1a", 0.0201, 0.9939, 0.5262], ["Nb", "1a", 0.3257, 0.3003, 0.1546], ["Nb", "1a", 0.6588, 0.66, 0.8121], ["Nb", "1a", 0.674, 0.636, 0.3203], ["O", "1a", 0.0222, 0.6189, 0.1776], ["O", "1a", 0.0942, 0.093, 0.2145], ["O", "1a", 0.2306, 0.2302, 0.4594], ["O", "1a", 0.3103, 0.7051, 0.5], ["O", "1a", 0.3651, 0.9463, 0.8361], ["O", "1a", 0.423, 0.4236, 0.8777], ["O", "1a", 0.558, 0.5536, 0.1354], ["O", "1a", 0.6204, 0.0175, 0.1785], ["O", "1a", 0.7058, 0.307, 0.5003], ["O", "1a", 0.7749, 0.7731, 0.5305], ["O", "1a", 0.8895, 0.8877, 0.7988], ["O", "1a", 0.9451, 0.3656, 0.836]], "relaxed_in": "r²SCAN+U (U = 2.4 eV on Ni)", "starting_structure": "a calculated one from the Alexandria database"}, "ground_state": {"method": "r²SCAN+U", "program": "dft", "energy_above_hull_meV_per_atom": 62, "magnetic_order": "ferrimagnetic"}, "notes_on_the_results": {"notes": ["They are fitted to E = −Σ J e·e over pairs of unit vectors, so a positive J favours parallel spins. There are 16 couplings, out to 7.4 Å, which take in those of longer bonds. Of the couplings, 1 is too small to tell from none, and taken as none. The fit has no separate term for one bond within that reach, at 7.23 Å, so its coupling is either missing or taken in by others. The fit misses the energies by 0.01 meV per spin, where those energies span 8.3 meV per spin.", "All of one atom's couplings add up to: Ni1 +9.37, Ni2 +8.42 meV. In such a sum each counts as positive where it favours this order. In the model, parallel spins lie 7.9 meV per spin above this order, with the structure held.", "In the model this order is stable against every small turn, so no spiral, canting or other order lies lower.", "The magnons are from linear spin-wave theory without anisotropy, and long waves travel at 5.1 km/s in the fastest direction and 1.3 in the slowest.", "The remaining notes are on the crystal's structure and ground state.", "The crystal lies 62 meV per atom above another structure of this formula, a measured one (COD 2002316) in space group Pbcn.", "Its opposed Ni moments are equal, as in an antiferromagnet, and it counts as ferrimagnetic only because no symmetry relates their sites."]}, "run_times": {"this_property": ["r²SCAN+U single point, 28 runs (spin-polarised): from 14 s (18 atoms, 48 k-points) to 39 s (36 atoms, 30 k-points) on 16 vCPUs, summing to 12 min.", "UppASD, classical Heisenberg Monte Carlo temperature scan with the model's ground state and spin waves (2 spins and 15 couplings per cell, supercells of some thousands of spins): 19 s on 16 vCPUs (AMD EPYC).", "Together these used 3.3 vCPU-hours."]}}